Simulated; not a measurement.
{"formula": "Zr5SnSi2", "space_group": "I4/mcm", "property": "Bader charges", "method": {"name": "r²SCAN, with Bader's analysis of the density", "program": "our DFT code", "known_error": "In our tests on over 100 crystals, our DFT code's and VASP's mean charges of an element differed by 0.01 e in the median, and by about 0.3 e at most, in perchlorates, where our DFT code's match a calculation with all the electrons."}, "notes": ["Sites are numbered by element in the order of the structure's list, and are given only where an element's atoms differ by 0.05 e or more.", "A Bader charge is not an oxidation state: in a salt it's usually smaller, and in an alloy it also counts how the atoms share the space.", "Our own script averages the atoms' charges, and gives any maximum of the density on a bond between two like atoms of a non-metal or metalloid to those atoms.", "Electrons between the atoms, as in an electride, count as an atom's unless the density has a maximum there.", "The values leave out spin–orbit coupling."], "structure": {"cell": {"a": 7.118, "c": 12.848}, "sites": [["Zr", "4c", 0, 0, 0], ["Zr", "16l", 0.1654, 0.6654, 0.1409], ["Sn", "4a", 0, 0, 0.25], ["Si", "8h", 0.3718, 0.8718, 0]], "relaxed_in": "r²SCAN", "starting_structure": "a calculated one from the Alexandria database"}, "values": {"mean_charges_e": {"Zr": 1.11, "Sn": -1.93, "Si": -1.8}, "charges_of_unlike_sites_e": {"Zr1": 1.01, "Zr2": 1.13}, "mean_basin_volumes_Å3": {"Zr": 17.3, "Sn": 31.2, "Si": 22.5}}, "ground_state": {"method": "r²SCAN", "program": "our DFT code", "energy_above_hull_meV_per_atom": 13, "magnetic_order": "none"}, "run_times": {"this_property": ["Our DFT code, r²SCAN single point with Bader charges (16 atoms, 288 k-points): 45 s on 4 vCPUs (AMD EPYC)."]}}